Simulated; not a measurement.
{"formula": "V6AlSb", "space_group": "Amm2", "property": "plasma frequency and Fermi velocity", "method": {"name": "r²SCAN", "program": "The DFT code and BoltzTraP2 26.3.1", "known_error": "In our tests on 28 metals, its plasma frequencies missed the measured ones by 13% in the median and were mostly too high, most of all in the magnets Fe and FeSn, at 1.7 and 2.6 times the measured."}, "notes": ["BoltzTraP2 interpolated the bands from 754 irreducible k-points. The sums over the Fermi surface are at 300 K, without spin–orbit coupling. The plasma frequency is Drude's, unscreened. All electrons are taken to have one mean free path λ, which isn't calculated. Correlations that make electrons heavier are left out.", "These are the figures of the magnetic order that is given, and can change much with that order."], "caution": "The crystal's structure or ground state is in some doubt; see the notes after the results.", "structure": {"cell": {"a": 4.36, "b": 5.878, "c": 9.014}, "sites": [["V", "2a", 0, 0, 0], ["V", "2b", 0.5, 0, 0.2641], ["V", "4d", 0, 0.23, 0.2309], ["V", "4e", 0.5, 0.2486, 0.0308], ["Al", "2a", 0, 0, 0.4788], ["Sb", "2b", 0.5, 0, 0.7845]], "relaxed_in": "r²SCAN", "starting_structure": "a calculated one from the Alexandria database"}, "values": {"plasma_frequency_eV": 2.14, "rms_fermi_velocity_1e5_m_per_s": 2.33, "resistivity_times_mean_free_path_1e-16_ohm_m2": 26.7, "lowest_plasma_frequency_eV": 1.67, "highest_plasma_frequency_eV": 2.54, "resistivity_times_mean_free_path_along_best_axis_1e-16_ohm_m2": 19.3, "resistivity_times_mean_free_path_along_worst_axis_1e-16_ohm_m2": 41.1, "spin_polarisation_of_current_percent": 30}, "ground_state": {"method": "r²SCAN", "program": "dft", "energy_above_hull_meV_per_atom": 93, "magnetic_order": "ferrimagnetic", "kind_of_order_is_decided_in_this_method": false}, "notes_on_the_results": {"notes": ["The plasma frequency is 2.54 eV along a, 2.10 along b and 1.67 along c, with a root mean square of 2.14.", "The resistivity times λ is 19.3 × 10⁻¹⁶ Ω m² along a, 27.7 along b and 41.1 along c, with a harmonic mean of 26.7.", "The mean plasma frequency is 1.72 eV for the majority spin and 1.26 eV for the minority spin, which add in squares. In these sums the two spins have 0.25 and 0.21 states per eV and atom, with root-mean-square velocities of 2.54 and 2.05 × 10⁵ m/s. With one relaxation time, the current's spin polarisation is 30%, in favour of the majority spin.", "The remaining notes are on the crystal's structure and ground state.", "Another structure of this formula, one from the Materials Project in space group Pm-3, lies 30 meV per atom below the crystal.", "The magnetic order is undecided, since the lowest states are too close to rank with confidence. DFT often gives a metal weak moments that the real one lacks, so this one's may not be real."]}, "run_times": {"this_property": ["r²SCAN single point with band energies, 5 runs (8 atoms, 768 k-points, spin-polarised): from 20 s (bands at 301 k-points) to 95 s (bands at 754 k-points) on 16 vCPUs, summing to 4.2 min.", "BoltzTraP2, band interpolation and Boltzmann transport, 3 runs (8 atoms, 12 bands): from 6 s (120 irreducible k-points) to 8 s (754 irreducible k-points) on 4 vCPUs (Intel Xeon), summing to 20 s.", "Together these used 69 vCPU-minutes."]}}